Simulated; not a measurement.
{"material": "amorphous HfAl₂O₅", "defect": "Zn in place of Al", "method": "These results are calculated by density functional theory, in the hybrid HSE06 unless a key names another functional. The film is modelled by 6 periodic cells, with no surface, which were chosen from 8 for a low energy and a wide gap. First the learned potential PET-MAD-S 1.6 quenched them from the melt at about 70 K/ps, with springs to keep hot anions from pairing. r²SCAN then aged each by keeping whichever of over 100 local disturbances lowered it, and r²SCAN+rVV10 relaxed it to zero stress. Plain r²SCAN then relaxed its atoms once more. Each site is a random Al atom of a cell. The film only relaxes about the defect, and isn't melted or annealed with it, so an impurity that was there during growth may be bonded otherwise. Our plane-wave PAW DFT code relaxed each charge at fixed volume and spin, first in r²SCAN (500 eV) from distorted starts and from the neighbouring charges' structures, and then in HSE06 (450 eV) from the best of those, at the k-point (¼, ¼, ¼), with Γ too for the band edges. Spin–orbit coupling and zero-point motion are left out. Charged cells have Kumagai and Oba's correction, and vertical levels that of Gake et al., both in our own code, with the film's dielectric constants from perturbation theory in r²SCAN, at Γ in one to three of its cells.", "known_error": "In our tests, mostly on vacancies, H and main-group guests in oxides and nitrides, a site's thermodynamic level in HSE06 moved by 0.05 eV in VASP at the same structures (root mean square), by 0.2 in a cell four times as large, and by 0.2 with 60% more starts, which moved a mean of six sites by 0.1. Most hardly moved, and a few by 1 eV or more. Those starts moved HSE06's vertical levels by 0.4 eV, and formation energies in both HSE06 and r²SCAN by 0.2, apart from two sites in Si₃N₄. Where we compared them, HSE06's gaps of such cells lay from about 1.5 eV under measured ones (SiO₂ and AlN) to about 1 over (Nb₂O₅), so whether a level near an edge is in a real film's gap isn't settled.", "check_against_measurements": "In HSE06, eleven vertical levels in amorphous oxides were 0.9 eV from measured absorption, photoemission and detrapping energies (root mean square), which misses our bar of 0.6, though an absorption also has the attraction that these leave out. The error in a change was 1.2 eV, against 2.1 for predicting none. HSE06's thermodynamic levels in two silicate glasses failed against redox potentials in melts: under 80% of pairs were in order, and changes were worse than predicting none. A melt compensates each charge and these cells don't, and the errors follow the defect's charge, by about 1 eV for each unit.", "definitions": "A level is the Fermi level at which two relaxed charges are equal in energy, whatever barrier lies between them. A vertical level keeps the atoms of its first charge, and has no attraction between electron and hole. Each method's edges are its own highest filled and lowest empty levels of the same cell with nothing added. They can be tail states, and they and the film's own traps can lie on the miscoordinated atoms that a fast quench leaves. U is the level at which a charge gains an electron less that at which it loses one. It is given only at sites where every carrier is on or beside the defect, and the spin on the Zn changes in both steps with no bond between anions made or broken, so its mean needn't be the difference of the mean levels. A carrier counts as spread if under about half of it lies in a sphere of 15 atoms' volume. So small a cell can't hold a shallow, hydrogen-like state. A state with no unpaired electron is spin-restricted. Each method has its own state of each charge, which is the lowest that it found, except that one with a spread carrier has to be 0.7 eV lower to count, and one with a carrier trapped elsewhere 0.5 eV. Charges that weren't tried can be lower, as the film itself can trap further carriers. A bond is any contact within 0.45 Å of the covalent radii's sum that no third atom bridges at over 80°. Formation energies have the Fermi level at the method's own valence edge, and exchange atoms with hcp Zn and fcc Al. They leave out what the glass itself gained, where undoing the defect shows a gain. If the Zn held all the change, its formal valence would be the charge plus 3. An atom's spin or share is that in its Voronoi cell.", "charges_tried": ["0", "−1"], "site": "3 of 6", "place_angstrom": [10.24, 7.91, 8.89], "bonds_of_the_Al_that_was_there_in_r2scan": "O at 1.79, O at 1.81, O at 1.86, O at 1.86, O at 1.92 Å", "the_host_cells_atoms_by_number_of_bonds_in_r2scan": {"Al": {"4": 9, "5": 15, "6": 4}, "Hf": {"6": 4, "7": 8, "8": 2}, "O": {"2": 1, "3": 47, "4": 22}}, "structure_before_relaxing_made_from_the_r2scan_host": {"lattice_angstrom": [[10.481, 0.263, -0.038], [0.264, 10.59, -0.136], [-0.039, -0.135, 10.837]], "positions_angstrom": {"Al1": [2.54, 3.18, 4.39], "Al2": [7.61, 3.88, 3.61], "Al3": [4.09, 4.8, 6.17], "Al4": [2.14, 8.14, 10.09], "Al5": [4.67, 5.15, 3.28], "Al6": [9.76, 1.92, 10.57], "Al7": [1.59, 0.49, 8.94], "Al8": [3.72, 10.26, 3.5], "Al9": [9.7, 6.68, 6.04], "Al10": [6.31, 9.16, 2.06], "Al11": [3.95, 3.42, 10.56], "Al12": [9.69, 4.06, 1.84], "Al13": [7.59, 6.3, 1.47], "Al14": [4.96, 1.39, 8.42], "Al15": [0.6, 8.87, 3.81], "Al16": [2.54, 2.82, 7.79], "Al17": [7.03, 5.8, 5.54], "Al18": [2.71, 5.88, 8.88], "Al19": [3.35, 7.82, 2.44], "Al20": [9.65, 8.5, 0.91], "Al21": [8.26, 8.24, 3.76], "Al22": [1.1, 8.61, 6.72], "Al23": [0.82, 0.79, 4.53], "Al24": [1.73, 5.48, 1.15], "Al25": [1.81, 6.0, 4.28], "Al26": [3.59, 10.35, 6.35], "Al27": [10.05, 3.88, 5.13], "Hf28": [7.59, 8.49, 7.12], "Hf29": [4.67, 6.72, 10.85], "Hf30": [1.92, 1.95, 1.38], "Hf31": [9.55, 1.03, 7.12], "Hf32": [7.17, 3.52, 10.49], "Hf33": [4.58, 7.74, 7.24], "Hf34": [7.5, 0.05, 9.79], "Hf35": [8.48, 0.85, 2.29], "Hf36": [7.74, 6.49, 9.3], "Hf37": [5.11, 1.92, 2.23], "Hf38": [4.42, 10.18, 0.06], "Hf39": [10.28, 4.29, 8.42], "Hf40": [7.05, 3.12, 7.06], "Hf41": [6.4, 0.3, 5.38], "O42": [5.92, 7.19, 5.9], "O43": [7.96, 4.56, 1.71], "O44": [9.86, 8.2, 7.03], "O45": [2.31, 8.97, 3.36], "O46": [3.54, 5.99, 7.27], "O47": [9.78, 6.16, 9.02], "O48": [5.51, 3.45, 0.78], "O49": [1.46, 7.47, 8.39], "O50": [1.8, 4.37, 8.51], "O51": [10.19, 2.38, 1.48], "O52": [0.83, 7.2, 5.14], "O53": [5.82, 8.59, 0.39], "O54": [3.98, 3.45, 3.28], "O55": [5.61, 10.54, 9.31], "O56": [8.08, 6.46, 7.06], "O57": [5.83, 0.27, 1.38], "O58": [9.23, 0.88, 9.25], "O59": [10.29, 5.06, 6.48], "O60": [0.83, 10.07, 7.77], "O61": [8.57, 6.69, 4.64], "O62": [2.51, 3.87, 0.84], "O63": [0.13, 5.12, 1.5], "O64": [9.0, 2.91, 7.6], "O65": [8.76, 10.03, 0.68], "O66": [7.3, 4.57, 8.74], "O67": [1.02, 1.2, 10.51], "O68": [7.99, 1.82, 0.42], "O69": [9.35, 3.62, 10.21], "O70": [10.23, 0.31, 3.19], "O71": [5.78, 4.56, 6.37], "O72": [2.15, 6.3, 10.61], "O73": [7.14, 7.6, 2.54], "O74": [0.38, 8.28, 10.57], "O75": [5.58, 1.7, 6.75], "O76": [7.02, 2.29, 3.01], "O77": [7.91, 10.47, 7.52], "O78": [7.94, 1.5, 5.73], "O79": [4.77, 8.89, 3.0], "O80": [2.9, 8.75, 6.54], "O81": [3.98, 2.82, 8.86], "O82": [4.47, 6.33, 1.99], "O83": [0.94, 2.09, 8.15], "O84": [2.09, 6.49, 2.61], "O85": [7.81, 9.14, 5.25], "O86": [3.59, 5.64, 4.64], "O87": [0.47, 9.8, 5.34], "O88": [3.74, 1.65, 11.16], "O89": [6.23, 7.64, 8.49], "O90": [0.09, 1.95, 5.62], "O91": [8.02, 4.15, 5.43], "O92": [2.73, 9.84, 9.73], "O93": [4.16, 5.06, 9.86], "O94": [9.83, 8.37, 2.75], "O95": [8.5, 8.55, 9.11], "O96": [3.12, 0.86, 7.83], "O97": [5.28, 9.72, 6.41], "O98": [4.96, 0.77, 4.01], "O99": [6.61, 2.11, 9.07], "O100": [3.21, 0.46, 2.07], "O101": [6.57, 5.88, 0.04], "O102": [3.09, 3.32, 6.12], "O103": [1.64, 2.03, 3.42], "O104": [3.3, 8.44, 0.77], "O105": [1.22, 4.37, 4.44], "O106": [2.6, 0.41, 5.05], "O107": [7.59, 10.04, 3.11], "O108": [8.67, 7.14, 0.4], "O109": [3.78, 7.56, 9.22], "O110": [6.33, 5.11, 3.8], "O111": [9.38, 3.67, 3.52], "Zn112": [10.24, 7.91, 8.89]}}, "gap_in_hse06_ev": 5.73, "gap_in_r2scan_ev": 4.53, "levels": [{"charges": "0/−1", "above_valence_edge_in_hse06_ev": 1.14, "below_conduction_edge_in_hse06_ev": 4.59, "above_valence_edge_in_r2scan_ev": 0.6, "notes_on_hse06": ["Here the spin changes on the atoms beside the Zn, and hardly on the Zn itself."]}], "vertical_levels": [{"from_charge": "0", "to_charge": "−1", "above_valence_edge_in_hse06_ev": 2.68, "below_conduction_edge_in_hse06_ev": 3.05}, {"from_charge": "−1", "to_charge": "0", "above_valence_edge_in_hse06_ev": 0.05, "below_conduction_edge_in_hse06_ev": 5.68}], "states_in_hse06": [{"charge": "0", "unpaired_electrons": 1, "carriers": "on or beside the defect", "lowest_of_the_charges_tried_at_fermi_levels": "below 1.14 eV", "formation_energy_in_r2scan_ev": 5.79, "bonds_of_the_added_Zn": "O at 1.97, O at 1.99, O at 2.00, O at 2.05, O at 2.05 Å", "atoms_with_most_spin": [{"atom": "O49", "spin": 0.7, "from_the_added_atom_angstrom": 2.1, "bonds": "Zn at 2.05, Al at 2.07, Al at 2.11, Al at 2.16 Å"}, {"atom": "O109", "spin": 0.12, "from_the_added_atom_angstrom": 4.0, "bonds": "Al at 1.93, Al at 1.98, Hf at 2.09, Hf at 2.14 Å"}], "other_minima": [{"uncorrected_energy_over_this_in_hse06_ev": 0.3, "unpaired_electrons": 1, "carriers": "some trapped elsewhere in the film"}], "unpaired_electrons_tried_in_either_method": [1], "starts": {"HSE06": 3, "r²SCAN": 9}, "largest_force_ev_per_angstrom": 0.029, "relaxed_positions_of_atoms_that_moved_over_0.15_angstrom": {"Hf28": [7.37, 8.55, 7.14], "O74": [0.45, 8.4, 10.72], "O89": [6.07, 7.5, 8.52], "O95": [8.21, 8.63, 9.11], "Zn112": [10.14, 8.14, 8.96]}}, {"charge": "−1", "unpaired_electrons": 0, "lowest_of_the_charges_tried_at_fermi_levels": "above 1.14 eV", "formation_energy_in_r2scan_ev": 6.39, "correction_included_in_hse06_ev": 0.11, "bonds_of_the_added_Zn": "O at 1.93, O at 1.98, O at 1.99, O at 2.02, O at 2.22 Å", "unpaired_electrons_tried_in_either_method": [0], "starts": {"HSE06": 1, "r²SCAN": 7}, "largest_force_ev_per_angstrom": 0.034, "relaxed_positions_of_atoms_that_moved_over_0.15_angstrom": {"Al15": [0.63, 8.76, 3.91], "O74": [0.53, 8.38, 10.84], "O95": [8.35, 8.61, 9.14], "Zn112": [10.23, 7.95, 9.08]}}]}